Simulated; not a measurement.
{"formula": "CaMgAsI", "space_group": "R-3m", "property": "Bader charges", "method": {"name": "r²SCAN+rVV10, with Bader's analysis of the density", "program": "our DFT code", "known_error": "In our tests on over 100 crystals, our DFT code's and VASP's mean charges of an element differed by 0.01 e in the median, and by about 0.3 e at most, in perchlorates, where our DFT code's match a calculation with all the electrons."}, "notes": ["A Bader charge is not an oxidation state: in a salt it's usually smaller, and in an alloy it also counts how the atoms share the space.", "Our own script averages the atoms' charges, and gives any maximum of the density on a bond between two like atoms of a non-metal or metalloid to those atoms.", "The values leave out spin–orbit coupling.", "The remaining notes are on the crystal's structure and ground state.", "The gap in r²SCAN+rVV10 is typically 20 to 30% too narrow, by our tests.", "With spin–orbit coupling a gap in r²SCAN+rVV10 is usually too narrow, so it needn't be nearer the real one than the gap without."], "values": {"mean_charges_e": {"Ca": 1.48, "Mg": 1.59, "As": -2.32, "I": -0.76}, "mean_basin_volumes_Å3": {"Ca": 14.4, "Mg": 6.8, "As": 44.4, "I": 51.0}}, "structure": {"cell": {"a": 4.362, "c": 42.595}, "sites": [["Ca", "6c", 0, 0, 0.0832], ["Mg", "6c", 0, 0, 0.3111], ["As", "6c", 0, 0, 0.3748], ["I", "6c", 0, 0, 0.2075]], "relaxed_in": "r²SCAN+rVV10", "starting_structure": "a calculated one from the Alexandria database"}, "ground_state": {"method": "r²SCAN+rVV10", "program": "our DFT code", "energy_above_hull_meV_per_atom": 5, "magnetic_order": "none"}, "run_times": {"this_property": ["Our DFT code, r²SCAN+rVV10 single point with Bader charges (8 atoms, 196 k-points): 42 s on 4 vCPUs (Intel Xeon)."]}}